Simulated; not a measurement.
{"formula": "Ba3NiSb2O9", "space_group": "P6_3/mmc", "property": "band gap and magnetic moments under pressure", "method": {"name": "r²SCAN+U (U = 2.4 eV on Ni), from cells of slightly less and more volume with the shape and atoms relaxed, at 0 K", "program": "dft", "known_error": "In our tests of r²SCAN on nine mostly stiff crystals without moments, the gap's dE/d ln V was on average 1.0 eV from the measured one and its dE/dP 7 meV per GPa, though a soft crystal's error per GPa can be many times that, and those tests say nothing of a magnet's slopes."}, "notes": ["The slopes leave out spin–orbit coupling, which can change them.", "The remaining notes are on the crystal's structure and ground state.", "In our tests on oxides of divalent Mn or Ni, the gap in r²SCAN with a U was mostly too narrow, by up to 1.8 eV.", "r²SCAN+U can choose the wrong magnetic order, or give one to a crystal that really has none."], "caution": "Some of these results are doubtful; see the notes after them.", "structure": {"cell": {"a": 5.85, "c": 14.449}, "sites": [["Ba", "2b", 0, 0, 0.25], ["Ba", "4f", "1/3", "2/3", 0.0876], ["Ni", "2a", 0, 0, 0], ["Sb", "4f", "1/3", "2/3", 0.6513], ["O", "6h", 0.5183, 0.0366, 0.25], ["O", "12k", 0.1689, 0.3378, 0.5838]], "relaxed_in": "r²SCAN+U (U = 2.4 eV on Ni)", "starting_structure": "a calculated one from the Materials Project"}, "values": {"gap_slope_with_pressure_meV_per_GPa": null, "gap_slope_with_log_volume_eV": null, "least_direct_gap_slope_with_log_volume_eV": null, "log_moment_slope_with_log_volume": -0.01, "hydrostatic_bulk_modulus_GPa": 116}, "ground_state": {"method": "r²SCAN+U", "program": "dft", "energy_above_hull_meV_per_atom": 0, "band_gap_eV": 3.49, "band_gap_with_spin_orbit_eV": 3.49, "magnetic_order": "antiferromagnetic"}, "notes_on_the_results": {"notes": ["With 2% less and more volume (steps of 0.02 in ln V), and the shape and atoms relaxed, in the same magnetic order, the pressure changes by +2.44 and −2.21 GPa, which is a bulk modulus of 116 GPa. Each 1% of volume changes a by 0.35% and c by 0.31%.", "The r²SCAN+U gap changes by +67 meV when squeezed and by −138 meV when stretched. Those make no single slope. The squeezed side alone gives a dE/d ln V of −3.35 eV and the stretched side −6.88, and neither counts as a result.", "The least direct gap changes by +67 meV when squeezed and by −138 meV when stretched. Those make no single slope. The squeezed side alone gives a dE/d ln V of −3.35 eV and the stretched side −6.88, and neither counts as a result.", "The integral of the spin density's size, which is 0.13 μB per atom, changes by +0.01% when squeezed and by −0.02% when stretched, so d ln m/d ln V is −0.01.", "The remaining notes are on the crystal's structure and ground state.", "A non-collinear magnetic order, of which none was calculated, is likely to be lower."]}, "run_times": {"this_property": ["r²SCAN+U relaxation in a fixed cell, 6 runs (60 atoms, 48 k-points, spin-polarised): from 72 s (1 step) to 3.1 min (5 steps) on 16 vCPUs (AMD EPYC), summing to 13 min.", "r²SCAN+U single point with band energies, 3 runs (60 atoms, 48 k-points, bands at 36 k-points, spin-polarised): 83 s to 2.2 min each on 16 vCPUs (AMD EPYC), summing to 5.7 min.", "Together these used 5.0 vCPU-hours."]}}